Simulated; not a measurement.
{"formula": "Ni4In", "space_group": "I4/m", "property": "plasma frequency and Fermi velocity", "method": {"name": "r²SCAN", "program": "The DFT code and BoltzTraP2 26.3.1", "known_error": "In our tests on 28 metals, its plasma frequencies missed the measured ones by 13% in the median and were mostly too high, most of all in the magnets Fe and FeSn, at 1.7 and 2.6 times the measured."}, "notes": ["BoltzTraP2 interpolated the bands from 1272 irreducible k-points. The sums over the Fermi surface are at 300 K, without spin–orbit coupling. The plasma frequency is Drude's, unscreened. All electrons are taken to have one mean free path λ, which isn't calculated. Correlations that make electrons heavier are left out.", "These are the figures of the magnetic order that is given, and can change much with that order."], "caution": "The crystal's structure or ground state is in some doubt; see the notes after the results.", "values": {"plasma_frequency_eV": 5.06, "rms_fermi_velocity_1e5_m_per_s": 3.49, "resistivity_times_mean_free_path_1e-16_ohm_m2": 9.59, "lowest_plasma_frequency_eV": 5.05, "highest_plasma_frequency_eV": 5.06, "resistivity_times_mean_free_path_along_best_axis_1e-16_ohm_m2": 8.76, "resistivity_times_mean_free_path_along_worst_axis_1e-16_ohm_m2": 10.1, "spin_polarisation_of_current_percent": 69}, "structure": {"cell": {"a": 5.774, "c": 3.678}, "sites": [["Ni", "8h", 0.1868, 0.4113, 0], ["In", "2a", 0, 0, 0]], "relaxed_in": "r²SCAN", "starting_structure": "a calculated one from the Alexandria database"}, "ground_state": {"method": "r²SCAN", "program": "dft", "energy_above_hull_meV_per_atom": 86, "magnetic_order": "ferromagnetic"}, "notes_on_the_results": {"notes": ["The plasma frequency is 5.05 eV in the ab plane and 5.06 along c, with a root mean square of 5.06.", "The resistivity times λ is 10.1 × 10⁻¹⁶ Ω m² in the ab plane and 8.76 along c, with a harmonic mean of 9.59.", "The mean plasma frequency is 4.65 eV for the majority spin and 1.99 eV for the minority spin, which add in squares. In these sums the two spins have 0.21 and 0.78 states per eV and atom, with root-mean-square velocities of 6.93 and 1.55 × 10⁵ m/s. With one relaxation time, the current's spin polarisation is 69%, in favour of the majority spin.", "The remaining notes are on the crystal's structure and ground state.", "DFT often gives a metal weak moments that the real one lacks, so this one's may not be real."]}, "run_times": {"this_property": ["r²SCAN single point with band energies, 6 runs (5 atoms, 1,440 k-points, spin-polarised): from 14 s (bands at 168 k-points) to 21 s (bands at 537 k-points) on 16 vCPUs (AMD EPYC), summing to 1.7 min.", "BoltzTraP2, band interpolation and Boltzmann transport, 3 runs (5 atoms): from 17 s (13 bands, 168 irreducible k-points) to 24 s (13 bands, 1,272 irreducible k-points) on 4 vCPUs (AMD EPYC), summing to 61 s.", "Together these used 31 vCPU-minutes."]}}